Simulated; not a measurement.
{"formula": "C12H12AgNO3S", "space_group": "P2_1", "property": "relaxed structure and formation energy", "method": {"name": "r²SCAN+rVV10", "program": "dft", "known_error": "On molecular and organic crystals with hydrogen in our tests, none with a Hubbard U, it put 14 formation energies 0.1 eV per atom below their measured enthalpies, and made volumes 5% too small, on average. Its competing phases and elements may have used any of our builds. Put on one zero, their energies agreed within 0.13 meV per atom in nine of ten, but about one magnetic run in fifty ended in another state."}, "notes": ["The hull is built from a list of measured and predicted phases of these elements, in the same method. Most of those were relaxed by a learned potential and then loosely by DFT, which in a few left the potential's cell as it was.", "In our tests the cohesive energies of 22 transition metals missed by 0.4 eV per atom on average, and a compound carries its elements' errors in proportion.", "The formation energy leaves out zero-point energy, which matters with so much hydrogen.", "An organic compound can lie far above the hull and still keep, since its bonds change only over high barriers.", "The groups are judged by their atoms' distances, and leave out bonds to metals.", "A label such as C1 counts that element's sites, in the structure's order.", "The formation energy is relative to fcc Ag, graphite, O₂ molecules, N₂ molecules, H₂ molecules and orthorhombic S₈.", "Our list of phases has no other structure of this formula, so none was compared.", "r²SCAN+rVV10 puts Cu's and Ag's filled d levels too high, so such a compound's gap is typically 0.6 to 1.1 eV too narrow, and can close."], "structure": {"cell": {"a": 8.856, "b": 5.466, "c": 12.088, "beta": 94.31}, "sites": [["Ag", "2a", 0.1972, -0.0165, 0.0465], ["C", "2a", 0.016, 0.7101, 0.6437], ["C", "2a", 0.0242, 0.9285, 0.7027], ["C", "2a", 0.116, 0.6695, 0.5623], ["C", "2a", 0.1323, 0.1037, 0.6815], ["C", "2a", 0.2259, 0.8419, 0.5401], ["C", "2a", 0.2326, 0.0589, 0.6013], ["C", "2a", 0.2564, 0.4408, 0.9108], ["C", "2a", 0.3333, 0.7991, 0.4518], ["C", "2a", 0.3194, 0.6047, 0.8398], ["C", "2a", 0.4516, 0.1676, 0.895], ["C", "2a", 0.4537, 0.5444, 0.7943], ["C", "2a", 0.479, 0.8206, 0.1776], ["O", "2a", 0.0188, 0.3447, 0.0915], ["O", "2a", 0.0989, 0.7395, 0.1719], ["O", "2a", 0.2413, 0.3646, 0.2217], ["N", "2a", 0.3212, 0.2252, 0.9386], ["H", "2a", 0.0671, 0.0731, 0.3383], ["H", "2a", 0.1078, 0.501, 0.5151], ["H", "2a", 0.1366, 0.2739, 0.7272], ["H", "2a", 0.1496, 0.4797, 0.9454], ["H", "2a", 0.3115, 0.6255, 0.409], ["H", "2a", 0.2614, 0.7751, 0.8201], ["H", "2a", 0.3164, 0.1969, 0.585], ["H", "2a", 0.3237, 0.9453, 0.3898], ["H", "2a", 0.3764, 0.7601, 0.2124], ["H", "2a", 0.4506, 0.7998, 0.4875], ["H", "2a", 0.4936, 0.1698, 0.2606], ["H", "2a", 0.5014, -0.0078, 0.9184], ["S", "2a", 0.0946, 0.4721, 0.1878]], "relaxed_in": "r²SCAN+rVV10", "before_relaxation": {"source": "a measured one from the Crystallography Open Database", "space_group": "P2_1", "cell": {"a": 9.124, "b": 5.553, "c": 12.439, "beta": 91.18}, "sites": [["Ag", "2a", 0.1822, 0, 0.0446], ["C", "2a", 0.016, 0.7235, 0.6481], ["C", "2a", 0.029, 0.9351, 0.7056], ["C", "2a", 0.1112, 0.6778, 0.5644], ["C", "2a", 0.1371, 0.0992, 0.6814], ["C", "2a", 0.2213, 0.8417, 0.5393], ["C", "2a", 0.2321, 0.0514, 0.5986], ["C", "2a", 0.2599, 0.4408, 0.9065], ["C", "2a", 0.3234, 0.7894, 0.448], ["C", "2a", 0.3284, 0.597, 0.838], ["C", "2a", 0.4512, 0.1734, 0.8987], ["C", "2a", 0.4644, 0.5399, 0.7995], ["C", "2a", 0.4752, 0.8172, 0.1702], ["O", "2a", 0.0116, 0.3616, 0.0926], ["O", "2a", 0.0919, 0.7422, 0.1692], ["O", "2a", 0.2248, 0.3736, 0.2091], ["N", "2a", 0.3185, 0.2304, 0.9375], ["H", "2a", 0.056, 0.112, 0.3348], ["H", "2a", 0.1012, 0.5365, 0.5248], ["H", "2a", 0.1462, 0.2413, 0.7206], ["H", "2a", 0.1686, 0.4833, 0.9324], ["H", "2a", 0.2809, 0.6679, 0.4022], ["H", "2a", 0.283, 0.7405, 0.8178], ["H", "2a", 0.3046, 0.1627, 0.5826], ["H", "2a", 0.3384, 0.9338, 0.4072], ["H", "2a", 0.3855, 0.7684, 0.197], ["H", "2a", 0.4158, 0.7334, 0.4767], ["H", "2a", 0.4857, 0.1451, 0.2449], ["H", "2a", 0.4943, 0.0288, 0.9201], ["S", "2a", 0.0852, 0.4823, 0.1831]]}}, "values": {"formation_energy_eV_per_atom": -0.197, "energy_above_hull_meV_per_atom": 219, "cohesive_energy_eV_per_atom": 4.87, "band_gap_eV": 2.67, "gap_is_direct": false, "least_direct_gap_eV": 2.69, "density_g_per_cm3": 2.04, "volume_Å3_per_atom": 9.72, "magnetic_order": "none", "covalent_groups_of_non_metals_per_formula_unit": {"C7H7O3S": 1, "C5H5N": 1}, "dimensions_of_bonding": 1, "is_polar": true, "nearest_neighbours_Å": {"C–H": 1.08, "C–N": 1.34, "C–C": 1.39, "O–S": 1.46, "Ag–N": 2.21}, "neighbours": {"Ag": "1 N at 2.21 Å and 4 O (1 at 2.24, 2 at 2.56 to 2.61 and 1 at 2.98 Å)", "C1, C3, C4, C6, C9, C11 and C12": "1 H at 1.08 to 1.09 Å and 2 C at 1.39 to 1.40 Å (C–C–C 118 to 121°)", "C2": "2 C at 1.39 Å (120° apart) and 1 S at 1.77 Å", "C5": "3 C (2 at 1.40 and 1 at 1.50 Å)", "C7 and C10": "1 H at 1.08 Å, 1 N at 1.34 Å and 1 C at 1.39 Å (N–C–C 122 to 123°)", "C8": "3 H at 1.09 Å and 1 C at 1.50 Å", "O1": "1 S at 1.47 Å and 2 Ag at 2.56 and 2.61 Å", "O2": "1 S at 1.48 Å and 1 Ag at 2.24 Å (S–O–Ag 134°)", "O3": "1 S at 1.46 Å and 1 Ag at 2.98 Å (S–O–Ag 91°)", "N": "2 C at 1.34 Å (118° apart) and 1 Ag at 2.21 Å", "H1, H2, H3, H4, H5, H6, H7, H8, H9, H10, H11 and H12": "1 C at 1.08 to 1.09 Å", "S": "3 O (1 at 1.46, 1 at 1.47 and 1 at 1.48 Å) and 1 C at 1.77 Å"}, "shortest_distances_of_other_pairs_Å": {"Ag–C": 2.99}, "lowest_mixture_of_other_formulas": [{"formula": "C", "share_of_atoms": 0.383}, {"formula": "H2O", "space_group": "R-3", "share_of_atoms": 0.3, "formation_energy_eV_per_atom": -1.067, "structure_is_from": "the Materials Project"}, {"formula": "(NH4)2S", "space_group": "Fm-3m", "share_of_atoms": 0.183, "formation_energy_eV_per_atom": -0.377, "structure_is_from": "OQMD"}, {"formula": "CH4", "space_group": "I-43m", "share_of_atoms": 0.083, "formation_energy_eV_per_atom": -0.258, "structure_is_from": "the Materials Project"}, {"formula": "Ag2S", "space_group": "P2_1/c", "share_of_atoms": 0.05, "formation_energy_eV_per_atom": -0.107, "structure_is_from": "the Materials Project"}], "energy_above_that_mixture_meV_per_atom": 219}, "measured": ["Measured at 298 K: a = 9.124 Å, b = 5.553 Å, c = 12.439 Å and β = 91.18° (Inorganic Chemistry, 1998; COD 4322848). The relaxed volume is 7.4% smaller. In the measured cell, the relaxed fractional coordinates put every atom but H within 0.22 Å of its measured place, and every H within 0.52 Å. A measured place of H is often rough, above all where it was found with X-rays, which hardly see H and put it too near the atom that it is bonded to."], "notes_on_the_results": {"notes": ["DFT reaches this structure both by itself and after a learned potential has taken the relaxation's first steps. No distortion of lower symmetry was looked for, except any that an order of spins or orbitals brings, so the crystal may be unstable against one.", "Its volume ends 7% smaller than in the measured structure from which it began. The calculation leaves out thermal and zero-point expansion.", "Through its 4 O and 1 N, Ag shares an edge with 1 S, and corners with 2 Ag (Ag–O–Ag 122°) and 2 S. Through its 3 O, S shares an edge with 1 Ag, and corners with 2 Ag. That count leaves out C.", "The strongest bonds, judged by their lengths, form chains, and the shortest contact between those is H–H at 2.37 Å. Between atoms other than H it is Ag–C at 2.99 Å.", "No moments survive from a start with parallel spins.", "The band gap is indirect, from the zone-boundary point k = (0, 0, 0.5) to the zone-boundary point k = (0.5, 0, −0.5). The least direct gap lies at the zone-boundary point k = (0.5, 0, −0.5). Here k is in the reciprocal axes of the conventional cell."]}, "run_times": {"relaxation_and_ground_state": ["The learned potential PET-MAD, first guess at the structure, which DFT may not use (60 atoms): 57 s on 4 vCPUs (AMD EPYC).", "r²SCAN+rVV10 single point, 2 runs (60 atoms, spin-polarised): 23 s (16 k-points) and 27 s (18 k-points) on 16 vCPUs (AMD EPYC).", "r²SCAN+rVV10 relaxation, 4 runs (60 atoms): from 21 s (18 k-points, 2 steps) to 66 s (16 k-points, 15 steps) on 16 vCPUs (AMD EPYC), summing to 2.7 min.", "r²SCAN+rVV10 single point with band energies, 2 runs (60 atoms, 18 k-points): 28 s (bands at 33 k-points) and 47 s (bands at 56 k-points) on 16 vCPUs (AMD EPYC).", "Together these used 80 vCPU-minutes."]}}